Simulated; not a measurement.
{"formula": "BeCl2", "space_group": "Ibam", "property": "relaxed structure and ground state", "method": {"name": "vdW-DF-cx", "program": "VASP 6.6.1", "in_general": "The crystal is relaxed with density functional theory in VASP, a plane-wave PAW code, using vdW-DF-cx, a nonlocal van der Waals functional, with spin. DFT starts from a learned potential's guess (PET-MAD or PET-OMat) where that lies near the starting structure, and from the starting structure too where the guess goes far. A few collinear magnetic orders are tried wherever a moment survives, and the relaxation keeps the starting symmetry unless such an order lowers it. All this is at 0 K, for perfectly ordered crystals, without zero-point energy, spin–orbit coupling or a Hubbard U. VASP gives the energies, forces and stresses, and our own optimiser moves the atoms and the cell, with the stress corrected for the finite cutoff."}, "values": {"volume_Å3_per_atom": 23.1, "density_g_per_cm3": 1.91, "formation_energy_eV_per_atom": -1.574, "band_gap_eV": 6.57, "least_direct_gap_eV": 6.87, "magnetic_order": "none"}, "structure": {"cell": {"a": 5.297, "b": 10.008, "c": 5.23}, "sites": [["Be", "4a", 0, 0, 0.25], ["Cl", "8j", 0.2082, 0.1105, 0]], "relaxed_in": "vdW-DF-cx", "starting_structure": "a measured one from the Crystallography Open Database", "before_relaxation": {"space_group": "Ibam", "cell": {"a": 5.285, "b": 9.807, "c": 5.227}, "sites": [["Be", "4a", 0, 0, 0.25], ["Cl", "8j", 0.207, 0.1117, 0]]}}, "measured": ["Measured at an unlisted temperature: a = 5.285 Å, b = 9.807 Å and c = 5.227 Å (Zhurnal Neorganicheskoi Khimii 45, 1619, 2000; COD 1526848). The relaxed volume is 2.3% larger. In the measured cell, the relaxed fractional coordinates put every atom within 0.02 Å of its measured place."], "notes_on_the_results": {"notes": ["Relaxed BeCl₂: space group Ibam, 6 atoms in the primitive cell, 23.10 Å³ per atom, 1.91 g/cm³", "Neighbours: Be has 4 Cl at 2.04 Å [BeCl₄ tetrahedron, angles 100 to 114°]. Cl has 2 Be at 2.04 Å (80° apart). The shortest Be–Be distance is 2.61 Å.", "The strongest bonds, judged by their lengths, form chains, and the shortest contact between those is Cl–Cl at 3.80 Å.", "Formation energy: −1.574 eV per atom, from hcp Be (space group P6_3/mmc) and Cl₂ molecules.", "Magnetism: no moments survive from a start with parallel spins.", "Band gap (vdW-DF-cx): 6.57 eV, indirect, from a point near k = (0.53, 0, 0) to Γ. The least direct gap is 6.87 eV, at Γ. Here k is in the reciprocal axes of the conventional cell."]}, "run_times": {"this_calculation": ["VASP, vdW-DF-cx single point (6 atoms, 32 k-points, spin-polarised, light settings): 24 s on 16 vCPUs (AMD EPYC).", "The learned potential PET-OMat, finite-difference Hessian to precondition DFT's relaxation, 2 runs (6 atoms): 9 s each on 4 vCPUs (Intel Xeon).", "VASP, vdW-DF-cx relaxation, 2 runs (6 atoms): 64 s (128 k-points, 3 steps) and 82 s (32 k-points, 4 steps) on 16 vCPUs.", "VASP, vdW-DF-cx single point with band energies (6 atoms, 72 k-points, bands at 106 k-points): 70 s on 16 vCPUs (Intel Xeon).", "Together these used 65 vCPU-minutes."]}}